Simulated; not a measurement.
{"formula": "SnS2", "space_group": "P6_3/mmc", "property": "refractive index and optical absorption", "method": {"name": "r²SCAN+rVV10 by independent particles, moved to HSE06's gap, without excitons, local fields, phonons or spin–orbit coupling", "program": "dft", "known_error": "In our tests on 54 crystals with direct gaps over 1.2 eV, it missed the refractive index measured below the gap by 3% on average, while Abbe numbers were about a quarter too high, and absorption near the edge was often only half the measured."}, "notes": ["Local fields would lower the index and the absorption most for light polarised perpendicular to its layers. In our tests on four layered semiconductors, that index less the one within the layers was 0.2 to 0.6 too high, so a large birefringence may be half the real one, and a small one many times too small or of the wrong sign.", "The onsets share the error of HSE06's gap. In our tests on 150 semiconductors to which it gave 1 to 4 eV, HSE06 missed the measured gap by 0.3 eV on average, and was up to about 1 eV too narrow in ionic ones.", "The remaining notes are on the crystal's structure and ground state.", "The gap in r²SCAN+rVV10 is typically 20 to 30% too narrow, by our tests."], "caution": "The crystal's structure or ground state is in some doubt; see the notes after the results.", "structure": {"cell": {"a": 3.652, "c": 13.408}, "sites": [["Sn", "2a", 0, 0, 0], ["S", "4f", "1/3", "2/3", 0.1095]], "relaxed_in": "r²SCAN+rVV10", "starting_structure": "a calculated one from the Open Quantum Materials Database"}, "values": {"refractive_index_at_long_wavelengths": 2.44, "electronic_permittivity": 5.97, "refractive_index_at_589_nm": 2.58, "refractive_index_at_589_nm_by_polarisation": {"across c": 2.66, "along c": 2.4}, "birefringence_at_long_wavelengths": 0.212, "birefringence_at_589_nm": 0.263, "abbe_number": null, "onset_of_direct_absorption_at_1_per_μm_eV": 2.93, "onset_above_band_gap_eV": 0.67, "onset_of_direct_absorption_at_10_per_μm_eV": 3.86, "direct_absorption_at_589_nm_per_μm": 0, "efficiency_of_an_ideal_solar_cell_0.5_μm_thick_by_direct_absorption_percent": 4.6}, "measured": ["Measured on SnS2 (P-3m1): electronic permittivity 5.7 (along c).", "Measured on SnS2 (P-3m1): electronic permittivity 7.6 (in the basal plane, infrared reflectivity).", "Measured on SnS2 (P-3m1): electronic permittivity 5.7 (along c, infrared reflectivity).", "Measured on SnS2 (P-3m1): refractive index 2.85 (in the basal plane).", "Measured on SnS2 (P-3m1): refractive index 2.16 (along c).", "Measured on SnS2 (CdI2 type, P-3m1): refractive index 2.72 (single crystal, at 2100 nm, in the basal plane, 300 K, reflectivity).", "Measured on SnS2 (CdI2 type, P-3m1): size of the birefringence 0.69 (single crystal, at 690 nm)."], "ground_state": {"method": "r²SCAN+rVV10", "program": "dft", "energy_above_hull_meV_per_atom": 26, "magnetic_order": "none"}, "notes_on_the_results": {"notes": ["Every transition is moved up by 0.61 eV, which makes the least direct gap 2.53 eV, as in HSE06. The band gap in HSE06 is 2.25 eV, and without phonons nothing is absorbed between the two.", "The transition across r²SCAN+rVV10's least direct gap, at M, is forbidden or nearly so: its Kane energy 2|p|²/m is under 0.01 eV. The first transition at that point whose mean Kane energy is 1 eV or more lies 2.19 eV higher.", "Direct absorption that is under 1 per μm, but can still matter in a thick piece, begins at the least direct gap of 2.53 eV.", "Some polarisation reaches 1 per μm at 2.89 eV, and at 3.27 eV all of them do, a spread of 0.37 eV. By axis, it is first reached at 2.89 eV across c and 3.27 eV along c.", "Up to 10 eV, the mean ε₂, smoothed, has peaks of 13 at 5.2 eV and 11 at 6.4 eV.", "The mean index rises by 0.1201 from 656 to 486 nm, for an Abbe number of 13.2, which doesn't count, since the crystal absorbs at or near those wavelengths.", "Sunlight (AM1.5G) offers 9.7 mA/cm² above the band gap of 2.25 eV, of which a film 500 nm thick on a mirror, with no reflection at its front, absorbs 2.6 by direct transitions. With only the radiative loss of a perfect absorber with that gap, a film's efficiency would be 4.6%.", "The remaining notes are on the crystal's structure and ground state.", "The crystal's relaxation moved far from the starting structure.", "The crystal lies 26 meV per atom above another structure of this formula, a measured one (COD 7038079) in space group P-3m1."]}, "run_times": {"this_property": ["HSE06 single point with band energies (6 atoms, 98 k-points, bands at 5 k-points): 12 s on 16 vCPUs (AMD EPYC).", "r²SCAN+rVV10 single point with independent-particle optics, 2 runs (6 atoms, 192 k-points): 9 s (1 k-point for the optics, 12 empty bands) and 76 s (29 empty bands) on 4 vCPUs (AMD EPYC).", "Together these used 8.9 vCPU-minutes."]}}